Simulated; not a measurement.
{"formula": "Cu2SiTe3", "space_group": "Fdd2", "property": "refractive index and optical absorption", "method": {"name": "r²SCAN+rVV10 by independent particles, moved to HSE06's gap, without excitons, local fields, phonons or spin–orbit coupling", "program": "dft", "known_error": "In our tests on 54 crystals with direct gaps over 1.2 eV, it missed the refractive index measured below the gap by 3% on average, while Abbe numbers were about a quarter too high, and absorption near the edge was often only half the measured."}, "notes": ["The onsets share the error of HSE06's gap. In our tests on 80 compounds of Cu or Ag, HSE06 missed the measured gap by 0.35 eV on average, and was usually too narrow.", "The remaining notes are on the crystal's structure and ground state.", "The ground state's band edges weren't searched for again with spin–orbit coupling, so its gap with that may be too wide. The ground state's two gaps alone don't show whether spin–orbit coupling has inverted the bands.", "r²SCAN+rVV10 puts Cu's and Ag's filled d levels too high, so such a compound's gap is typically 0.6 to 1.1 eV too narrow, and can close.", "With spin–orbit coupling a gap in r²SCAN+rVV10 is usually too narrow, unless the bands are inverted, so it needn't be nearer the real one than the gap without."], "caution": "Some of these results are doubtful; see the notes after them.", "structure": {"cell": {"a": 8.358, "b": 25.071, "c": 11.73}, "sites": [["Cu", "8a", 0, 0, 0], ["Cu", "8a", 0, 0, 0.4952], ["Cu", "16b", 0.0088, 0.1691, 0.4935], ["Si", "16b", 0.014, 0.3336, 0.4951], ["Te", "16b", 0.0009, 0.4158, 0.876], ["Te", "16b", 0.0014, 0.0817, 0.8664], ["Te", "16b", 0.003, 0.2477, 0.8701]], "relaxed_in": "r²SCAN+rVV10", "starting_structure": "a calculated one from the Alexandria database"}, "values": {"refractive_index_at_long_wavelengths": 3.55, "electronic_permittivity": 12.6, "refractive_index_at_589_nm": 3.45, "refractive_index_at_589_nm_by_polarisation": {"along a": 3.28, "along b": 3.52, "along c": 3.55}, "birefringence_at_long_wavelengths": 0.094, "birefringence_at_589_nm": 0.272, "abbe_number": null, "onset_of_direct_absorption_at_1_per_μm_eV": 0.95, "onset_above_band_gap_eV": 0.13, "onset_of_direct_absorption_at_10_per_μm_eV": 1.53, "direct_absorption_at_589_nm_per_μm": 20, "efficiency_of_an_ideal_solar_cell_0.5_μm_thick_by_direct_absorption_percent": 25.0}, "ground_state": {"method": "r²SCAN+rVV10", "program": "dft", "energy_above_hull_meV_per_atom": 24, "magnetic_order": "none"}, "notes_on_the_results": {"notes": ["Every transition is moved up by 0.51 eV, which makes the least direct gap 0.84 eV, as in HSE06. That is also its band gap, to within 0.02 eV.", "The transition across r²SCAN+rVV10's least direct gap, at Γ, is allowed: its Kane energy 2|p|²/m is 1.09 eV, as a mean over polarisations (0.00 along a, 0.00 along b and 3.3 along c). Another strong transition lies only 0.09 eV higher, and isn't counted.", "Some polarisation reaches 1 per μm at 0.87 eV, and at 1.05 eV all of them do, a spread of 0.18 eV. By axis, it is first reached at 0.95 eV along a, 1.05 eV along b and 0.87 eV along c.", "Up to 8 eV, the mean ε₂, smoothed by 0.1 eV, has peaks of 9.5 at 1.8 eV, 11 at 2.9 eV and 12 at 4.2 eV.", "Light of 589 nm lies above the direct gap, so the index there is the real part of a complex one, which we haven't tested and which can change fast with the wavelength. The mean index rises by 0.0716 from 656 to 486 nm, for an Abbe number of 34.3, which doesn't count, since the crystal absorbs at or near those wavelengths.", "Sunlight (AM1.5G) offers 52.9 mA/cm² above the band gap of 0.83 eV, of which a film 500 nm thick on a mirror, with no reflection at its front, absorbs 50.1. With only the radiative loss of a perfect absorber with that gap, a film's efficiency would be 25.0%. That is as uncertain as the absorption near the edge.", "The shift exceeds the gap that it corrects, so the strength of the absorption near the edge is uncertain. If p, d or f levels of Te form a band edge, spin–orbit coupling mixes them, which can shrink the spread between polarisations.", "Spin–orbit coupling, which is left out, narrows the least direct gap by 0.17 eV, and may move the onsets by as much."]}, "run_times": {"this_property": ["HSE06 single point with band energies (24 atoms, 32 k-points, bands at 3 k-points): 85 s on 32 vCPUs (AMD EPYC).", "HSE06 single point (24 atoms, 32 k-points): 44 s on 32 vCPUs (AMD EPYC).", "r²SCAN+rVV10 single point with independent-particle optics (24 atoms, 48 k-points, 24-point k-mesh for the optics, 291 bands, k·p interpolation between the k-points): 72 s on 16 vCPUs (AMD EPYC).", "r²SCAN+rVV10 single point with independent-particle optics (24 atoms, 48 k-points, 1 k-point for the optics, 31 empty bands): 62 s on 16 vCPUs (AMD EPYC).", "Together these used 1.7 vCPU-hours."]}}